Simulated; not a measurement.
{"formula": "TlGeCl3", "space_group": "P2_1/m", "property": "electric field gradients and quadrupole couplings", "method": {"name": "r²SCAN+rVV10", "program": "dft", "known_error": "In our tests on 74 crystals, 83 quadrupole couplings of various elements lay typically 10% from the measured ones, and within 25% four times in five, though small ones can be far off."}, "notes": ["The gradients are for atoms at rest. Vzz is the tensor's principal value of largest size. A coupling is the size of eQVzz/h, for the isotope's tabulated quadrupole moment Q (Stone, IAEA, INDC(NDS)-0833, 2021). A site's number counts its element's sites in the structure's order.", "Spin–orbit coupling is left out, which can move the gradients at and beside Tl. In our tests it moved some heavy elements' by next to nothing, and Bi's in Bi₂Se₃ by over half.", "We haven't compared a gradient at Tl with measurement, so the known error doesn't cover it.", "The remaining notes are on the crystal's structure and ground state.", "Without spin–orbit coupling, the gap in r²SCAN+rVV10 of a halide of Tl or Pb is typically about 10% too narrow.", "With spin–orbit coupling a gap in r²SCAN+rVV10 is usually too narrow, so it needn't be nearer the real one than the gap without."], "structure": {"cell": {"a": 5.695, "b": 6.808, "c": 7.409, "beta": 103.89}, "sites": [["Tl", "2e", 0.1801, 0.25, 0.2843], ["Ge", "2e", 0.415, 0.25, 0.8833], ["Cl", "2e", 0.8155, 0.25, 0.8589], ["Cl", "4f", 0.2983, -0.0003, 0.6696]], "relaxed_in": "r²SCAN+rVV10", "starting_structure": "a calculated one from the Alexandria database"}, "values": {"sites": {"Tl": {"Vzz_1e21_V_per_m2": 3.38, "asymmetry": 0.55}, "Ge": {"Vzz_1e21_V_per_m2": -11.3, "asymmetry": 0.07, "isotope": "73Ge", "quadrupole_coupling_size_MHz": 53.6, "highest_NQR_line_MHz": 8.92}, "Cl1": {"Vzz_1e21_V_per_m2": 14.1, "asymmetry": 0.14, "Vzz_axis": "along a (towards a neighbouring Ge)", "isotope": "35Cl", "quadrupole_coupling_size_MHz": 27.8, "highest_NQR_line_MHz": 13.9}, "Cl2": {"Vzz_1e21_V_per_m2": 13.5, "asymmetry": 0.05, "Vzz_axis": "towards a neighbouring Ge", "isotope": "35Cl", "quadrupole_coupling_size_MHz": 26.7, "highest_NQR_line_MHz": 13.4}}}, "ground_state": {"method": "r²SCAN+rVV10", "program": "dft", "energy_above_hull_meV_per_atom": 0, "magnetic_order": "none"}, "notes_on_the_results": {"notes": ["By Löwdin's projections, Cl1's p orbital along the axis of Vzz holds 1.61 electrons, and the two across it 1.89 each on average; Cl2's p orbital along the axis of Vzz holds 1.60 electrons, and the two across it 1.87 each on average. These counts move charge from anions to cations, so they compare only between sites with like neighbours, and to about 0.03 electron. In our tests such counts followed large changes of a gradient, but not always those of about 10%."]}, "run_times": {"this_property": ["r²SCAN+rVV10 single point with electric field gradients (10 atoms, 150 k-points): 10 s on 16 vCPUs (Intel Xeon).", "r²SCAN+rVV10 single point (10 atoms, 150 k-points): 9 s on 16 vCPUs (Intel Xeon).", "Together these used 5.1 vCPU-minutes."]}}